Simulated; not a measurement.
{"material": "amorphous SiO₂/largely crystalline HfO₂ with an oxide layer of 50% Pr and 50% Zr", "family": "dipole layers between amorphous silica and largely crystalline hafnia", "design": {"dopant": "Zr", "codopant": "Pr", "share": 50}, "added_cations_1e14_per_cm2": {"Pr": 3.63, "Zr": 3.63}, "method": "Learned potentials made this structure. NEP89 quenched the two films, and PET-MAD relaxed them, and then, with every mass set to 25 u, melted the middle of the stack at 5000 K, held it at 3200 K for 4.5 ps, cooled it to 1400 K in 9 ps and then to 100 K, and relaxed it. r²SCAN in our DFT code at 500 eV (PAW, Γ point, dipole correction) then relaxed it for up to 12 steps, towards 0.12 eV/Å. Atoms tagged 0 stayed where the potentials put them, and those tagged 2 moved as one body. The undoped stacks' and crystalline oxides' values were calculated beforehand in our DFT code, with the same PAW files. A threshold shift is the vacuum step of a blank, which is the same stack with a layer of HfO₂, less this stack's. The learned potential is poor for open 4f shells, so it melted La in place of Pr, and only the DFT relaxation tells the two apart. There Pr is trivalent, with its 4f electrons held in the core, so their levels are left out of the gap.", "check_against_measurements": "This method missed its check: for six elements, differences between mean shifts were 0.32 V off, where 0.25 was allowed and predicting no change gives 0.44. That supports a large change's direction, and not its size. The other quantities are unchecked. No measured shift was compared for Pr. No measured shift was compared for Zr.", "limits": "There is no silicon channel, gate metal or fixed charge, and the layer was put at the interface by hand. The potentials have no explicit long-range electrostatics. PET-MAD's energies favour large dipoles more than r²SCAN's do, so it probably exaggerates differences between layers. The slab's free faces can set its gap. The melt's height is fixed by an assumed volume for each oxide, which the added thickness mostly repeats.", "note": "This is one small glass. Its step scatters from glass to glass by 0.6 to 1.2 V, depending on the layer, so only the mean of many is a prediction. A state's shares are as our DFT code divides it among the atoms, and another division would give other shares.", "caution": "Some of these results are doubtful; see the notes after them.", "zero_of_the_shifts": "The blank only adds HfO₂ to HfO₂, which should shift nothing, yet its vacuum step lies 0.26 ± 0.05 V from that of the stack with no layer, for an unknown cause. So the zero of these shifts is unsure by about that much, and those from the blank were mostly more negative than the measured ones.", "threshold_shift_of_all_cells_V": {"mean": -0.477, "standard_error": 0.066, "cells": 127, "mean_from_the_stack_with_no_layer": -0.214}, "r2SCAN": {"vacuum_step_hafnia_less_silica_eV": 0.15, "slab_gap_eV": 3.582, "highest_filled_state_shares": {"O": 0.96, "Si": 0.0, "Hf": 0.04, "Pr": 0.0, "Zr": 0.0}, "lowest_empty_state_shares": {"O": 0.48, "Si": 0.06, "Hf": 0.04, "Pr": 0.02, "Zr": 0.4}, "threshold_shift_V": -1.118, "largest_force_left_eV_per_angstrom": 0.111, "dopants": {"Pr": {"effective_coordination_number": 5.83, "oxygen_bond_angstrom": 2.438, "share_of_its_oxygens_on_Si": 0.41, "share_of_its_oxygens_on_Hf": 0.73}, "Zr": {"effective_coordination_number": 5.1, "oxygen_bond_angstrom": 2.073, "share_of_its_oxygens_on_Si": 0.45, "share_of_its_oxygens_on_Hf": 0.7}}, "Si_O_Si_bridges": 39, "oxygens_on_one_Si": 18, "O_O_bonds": 0}, "structure_from_the_learned_potentials": {"cell_angstrom": [10.5, 10.5, 29.0], "elements": "O O O Si O O Si O O Si Si Si O O Si Si O Si O Si O Si Si Si O O Si O Si O O O Si Si O O Si O O Si O O Si O O O O O O O O O O Si O Si Si O O Si O O O O O O O O Si O O O O Hf Hf O O O O O O O O Hf Hf O O Hf O O O Hf O O O O Hf Hf O O O O Hf O Hf O O O Hf O Hf Hf O O O O O Hf Hf Hf O O O Hf Hf O O Hf O Hf O O O Hf O Hf O O O O Hf O Hf O Pr Pr O O Zr Pr O Pr O Zr O O O O O O O O O O Zr Zr", "tags": "0110111100111100010000100000110111010111101111010000110011100111100010102121122122212112121111111122221112222122121112211221221112222211211222111111111111111111111111", "positions_angstrom": [[9.99, 1.163, 5.202], [9.488, 0.255, 9.641], [1.881, 5.398, 15.773], [6.334, 0.602, 6.991], [10.271, 8.298, 9.139], [1.065, 6.515, 12.472], [6.733, 8.904, 17.249], [0.708, 9.617, 11.201], [8.33, 4.993, 7.694], [7.31, 4.896, 8.958], [10.481, 1.505, 9.055], [4.161, 8.56, 9.609], [6.993, 8.726, 10.055], [7.073, 7.252, 12.371], [10.016, 8.405, 7.582], [2.273, 7.023, 6.812], [2.165, 5.665, 5.914], [7.632, 7.524, 10.872], [5.89, 4.426, 8.278], [10.462, 2.546, 5.991], [2.137, 4.033, 7.983], [7.879, 7.685, 5.768], [3.245, 3.934, 11.638], [8.198, 4.75, 6.077], [9.816, 9.944, 7.081], [5.176, 10.099, 6.439], [4.969, 8.501, 6.661], [7.59, 0.715, 5.973], [8.986, 3.35, 10.956], [7.449, 6.243, 9.893], [8.616, 7.689, 7.206], [4.095, 2.57, 11.901], [0.709, 5.222, 11.599], [9.881, 9.306, 10.316], [2.608, 6.528, 8.337], [7.744, 3.718, 9.99], [9.007, 10.452, 5.756], [1.646, 3.892, 11.876], [3.454, 4.648, 10.188], [6.482, 10.225, 9.853], [3.164, 6.87, 17.653], [3.49, 7.952, 6.217], [2.421, 6.894, 16.221], [9.046, 8.304, 11.302], [2.869, 0.152, 11.637], [2.611, 2.958, 14.914], [8.546, 9.016, 5.005], [10.148, 2.718, 10.052], [6.987, 0.029, 8.356], [0.841, 7.789, 6.861], [8.214, 6.169, 5.234], [1.482, 3.083, 5.63], [4.334, 7.556, 10.818], [1.346, 3.911, 15.343], [6.249, 7.796, 5.923], [5.566, 3.624, 6.879], [2.292, 5.159, 9.145], [9.609, 4.742, 11.692], [1.47, 0.93, 9.382], [2.477, 4.132, 6.398], [10.492, 2.224, 7.573], [8.608, 2.522, 12.27], [4.843, 10.064, 9.973], [2.626, 9.099, 9.419], [3.862, 4.771, 12.909], [5.664, 2.043, 7.192], [4.088, 3.887, 6.251], [4.992, 8.235, 8.25], [2.004, 10.259, 10.366], [6.736, 4.058, 5.83], [0.951, 5.466, 9.994], [9.41, 3.754, 5.647], [3.563, 0.392, 21.982], [4.886, 2.489, 17.502], [2.151, 5.648, 22.466], [8.814, 4.114, 18.53], [4.088, 1.076, 16.355], [8.772, 2.15, 23.946], [8.774, 9.146, 23.947], [4.868, 4.06, 19.051], [1.036, 0.399, 22.181], [6.287, 3.9, 22.182], [0.714, 9.15, 23.993], [6.797, 4.92, 15.76], [10.068, 0.398, 23.574], [8.318, 3.341, 15.69], [7.208, 10.305, 17.938], [2.152, 9.148, 22.467], [0.579, 2.974, 16.493], [8.773, 5.65, 23.949], [10.024, 2.068, 19.165], [6.887, 4.039, 19.249], [6.934, 2.458, 17.788], [0.234, 3.995, 14.174], [7.082, 5.804, 20.326], [1.16, 4.446, 19.023], [2.944, 3.803, 19.658], [4.631, 3.195, 14.083], [8.815, 7.393, 21.989], [3.522, 9.146, 23.94], [8.816, 0.394, 21.99], [0.713, 2.15, 23.994], [9.943, 9.047, 16.588], [6.727, 5.245, 17.623], [10.098, 3.916, 20.012], [6.288, 0.401, 22.181], [3.562, 3.896, 21.983], [1.034, 3.898, 22.178], [4.815, 7.398, 23.568], [2.907, 2.809, 17.82], [7.403, 9.15, 22.474], [2.15, 2.15, 22.466], [7.933, 8.582, 16.134], [5.961, 2.149, 23.995], [2.312, 2.053, 20.399], [7.203, 2.194, 20.362], [7.55, 9.152, 20.426], [4.815, 0.398, 23.567], [10.068, 3.898, 23.572], [6.5, 0.34, 19.743], [2.223, 8.977, 20.342], [1.037, 7.398, 22.18], [6.288, 7.4, 22.183], [1.948, 1.322, 16.615], [4.815, 3.898, 23.567], [5.962, 5.648, 23.995], [10.2, 0.499, 16.659], [4.193, 9.99, 15.118], [9.771, 8.589, 14.494], [7.402, 2.15, 22.473], [3.52, 2.147, 23.937], [3.522, 5.65, 23.938], [0.715, 5.648, 23.993], [10.067, 7.398, 23.572], [2.769, 5.747, 20.371], [8.324, 7.401, 19.765], [3.564, 7.394, 21.982], [6.225, 6.73, 14.926], [4.799, 1.321, 19.177], [8.812, 3.897, 21.99], [7.402, 5.649, 22.475], [5.962, 9.151, 23.994], [3.149, 0.182, 19.788], [9.838, 6.026, 20.057], [4.708, 7.194, 19.757], [1.291, 8.576, 13.496], [3.156, 7.633, 14.926], [6.497, 3.97, 13.802], [4.8, 0.578, 12.05], [4.702, 6.948, 13.008], [1.048, 7.81, 16.483], [1.194, 7.112, 19.171], [6.642, 0.69, 11.12], [9.142, 2.298, 17.448], [4.707, 9.347, 13.23], [8.591, 5.748, 14.61], [6.734, 7.737, 18.369], [2.138, 0.074, 18.088], [9.6, 8.247, 18.402], [2.202, 10.309, 15.082], [5.02, 1.212, 13.981], [4.887, 9.477, 19.853], [5.365, 9.065, 16.416], [5.043, 3.864, 15.935], [7.976, 7.513, 14.267], [8.805, 3.796, 13.822]]}, "structure_after_r2SCAN": {"cell_angstrom": [10.5, 10.5, 29.0], "elements": "O O O Si O O Si O O Si Si Si O O Si Si O Si O Si O Si Si Si O O Si O Si O O O Si Si O O Si O O Si O O Si O O O O O O O O O O Si O Si Si O O Si O O O O O O O O Si O O O O Hf Hf O O O O O O O O Hf Hf O O Hf O O O Hf O O O O Hf Hf O O O O Hf O Hf O O O Hf O Hf Hf O O O O O Hf Hf Hf O O O Hf Hf O O Hf O Hf O O O Hf O Hf O O O O Hf O Hf O Pr Pr O O Zr Pr O Pr O Zr O O O O O O O O O O Zr Zr", "tags": "0110111100111100010000100000110111010111101111010000110011100111100010102121122122212112121111111122221112222122121112211221221112222211211222111111111111111111111111", "positions_angstrom": [[9.99, 1.163, 5.202], [9.504, 0.272, 9.646], [1.931, 5.561, 15.752], [6.334, 0.602, 6.991], [10.279, 8.314, 9.136], [1.064, 6.646, 12.418], [6.8, 9.084, 17.198], [0.732, 9.626, 11.189], [8.33, 4.993, 7.694], [7.31, 4.896, 8.958], [10.492, 1.527, 9.067], [4.179, 8.579, 9.622], [6.998, 8.732, 10.027], [7.062, 7.298, 12.35], [10.016, 8.405, 7.582], [2.273, 7.023, 6.812], [2.165, 5.665, 5.914], [7.628, 7.536, 10.859], [5.89, 4.426, 8.278], [10.462, 2.546, 5.991], [2.137, 4.033, 7.983], [7.879, 7.685, 5.768], [3.27, 4.031, 11.634], [8.198, 4.75, 6.077], [9.816, 9.944, 7.081], [5.176, 10.099, 6.439], [4.969, 8.501, 6.661], [7.59, 0.715, 5.973], [9.022, 3.406, 10.96], [7.449, 6.255, 9.873], [8.616, 7.689, 7.206], [4.098, 2.654, 11.874], [0.724, 5.325, 11.594], [9.895, 9.319, 10.319], [2.608, 6.528, 8.337], [7.768, 3.728, 9.984], [9.007, 10.452, 5.756], [1.676, 4.008, 11.887], [3.467, 4.684, 10.157], [6.5, 10.234, 9.859], [3.217, 7.052, 17.622], [3.49, 7.952, 6.217], [2.462, 7.05, 16.196], [9.037, 8.333, 11.288], [2.88, 0.21, 11.617], [2.656, 3.147, 14.842], [8.546, 9.016, 5.005], [10.172, 2.748, 10.054], [6.987, 0.029, 8.356], [0.841, 7.789, 6.861], [8.214, 6.169, 5.234], [1.482, 3.083, 5.63], [4.345, 7.588, 10.834], [1.388, 4.088, 15.293], [6.249, 7.796, 5.923], [5.566, 3.624, 6.879], [2.286, 5.168, 9.142], [9.626, 4.826, 11.647], [1.481, 0.947, 9.365], [2.477, 4.132, 6.398], [10.492, 2.224, 7.573], [8.661, 2.609, 12.293], [4.86, 10.092, 9.958], [2.648, 9.124, 9.411], [3.929, 4.892, 12.859], [5.664, 2.043, 7.192], [4.088, 3.887, 6.251], [4.992, 8.235, 8.25], [2.023, 10.284, 10.356], [6.736, 4.058, 5.83], [0.945, 5.496, 9.97], [9.41, 3.754, 5.647], [3.653, 0.567, 21.913], [4.94, 2.668, 17.459], [2.241, 5.824, 22.398], [8.872, 4.274, 18.484], [4.143, 1.295, 16.256], [8.862, 2.325, 23.877], [8.864, 9.321, 23.878], [4.935, 4.228, 18.988], [1.126, 0.574, 22.112], [6.377, 4.076, 22.113], [0.804, 9.325, 23.924], [6.839, 5.103, 15.733], [10.158, 0.574, 23.505], [8.363, 3.526, 15.667], [7.283, 10.483, 17.879], [2.242, 9.324, 22.398], [0.626, 3.142, 16.428], [8.863, 5.826, 23.88], [10.108, 2.251, 19.104], [6.955, 4.204, 19.22], [6.986, 2.621, 17.734], [0.27, 4.206, 14.131], [7.126, 5.987, 20.257], [1.222, 4.649, 18.956], [3.008, 3.988, 19.584], [4.692, 3.329, 14.055], [8.905, 7.568, 21.92], [3.612, 9.322, 23.871], [8.906, 0.569, 21.922], [0.803, 2.325, 23.926], [9.997, 9.225, 16.545], [6.801, 5.409, 17.584], [10.179, 4.101, 19.959], [6.378, 0.576, 22.112], [3.652, 4.071, 21.914], [1.124, 4.074, 22.11], [4.905, 7.574, 23.499], [2.957, 2.983, 17.76], [7.493, 9.325, 22.405], [2.24, 2.325, 22.397], [8.0, 8.748, 16.089], [6.051, 2.324, 23.926], [2.398, 2.235, 20.329], [7.271, 2.364, 20.3], [7.624, 9.327, 20.358], [4.905, 0.573, 23.498], [10.158, 4.073, 23.504], [6.567, 0.504, 19.692], [2.299, 9.13, 20.259], [1.127, 7.573, 22.112], [6.378, 7.576, 22.114], [1.992, 1.501, 16.559], [4.905, 4.074, 23.499], [6.052, 5.824, 23.927], [10.25, 0.672, 16.616], [4.241, 10.184, 15.08], [9.823, 8.763, 14.436], [7.492, 2.325, 22.404], [3.61, 2.322, 23.868], [3.612, 5.825, 23.869], [0.805, 5.823, 23.924], [10.157, 7.573, 23.504], [2.857, 5.933, 20.301], [8.388, 7.576, 19.695], [3.654, 7.57, 21.913], [6.284, 6.922, 14.912], [4.865, 1.476, 19.1], [8.902, 4.072, 21.922], [7.492, 5.825, 22.406], [6.052, 9.326, 23.926], [3.22, 0.351, 19.73], [9.887, 6.193, 19.991], [4.774, 7.366, 19.715], [1.354, 8.709, 13.49], [3.187, 7.758, 14.877], [6.541, 4.136, 13.754], [4.815, 0.671, 12.019], [4.76, 7.061, 13.063], [1.1, 7.976, 16.437], [1.256, 7.294, 19.131], [6.676, 0.711, 11.11], [9.18, 2.462, 17.414], [4.699, 9.464, 13.198], [8.634, 5.92, 14.559], [6.788, 7.916, 18.312], [2.24, 0.245, 18.006], [9.677, 8.432, 18.358], [2.248, 10.47, 15.011], [5.093, 1.338, 13.917], [4.956, 9.652, 19.8], [5.436, 9.274, 16.361], [5.095, 4.04, 15.882], [8.039, 7.685, 14.215], [8.839, 3.952, 13.813]]}, "notes_on_the_results": {"known_limit": "Where our DFT code holds a lanthanide's 4f shell in the core, it uses pslibrary's PAW files with an added f projector. That projector was set by agreement with VASP, so a repeat in VASP isn't wholly independent. "}, "run_times": ["melt and quench of 2 cells with the learned potential PET-MAD, 64 runs (166 atoms): 2,256 to 5,454 s each on 4 vCPUs (AMD EPYC, Intel Xeon).", "r²SCAN relaxation in our DFT code, 128 runs (166 atoms): 138 to 1,035 s each on 16 vCPUs (AMD EPYC, Intel Xeon).", "HSE06 single point in our DFT code, 4 runs (166 atoms): 427 to 1,024 s each on 16 vCPUs (AMD EPYC, Intel Xeon)."]}